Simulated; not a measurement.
{"formula": "Ba3ZnON2", "space_group": "P4/mmm", "property": "point defect", "of": {"defect": "F on O's site"}, "method": {"name": "r²SCAN supercell at one k-point, searched from several starting structures in PBEsol, relaxed in VASP, given its energies by single points in our DFT code, corrected for its size, and set against HSE06's band edges", "program": "VASP 6.6.1 for the supercells' structures, with our DFT code for their energies, our DFT code for the band edges and the permittivity, and pydefect 0.10.1 for the correction", "known_error": "Twenty donors' levels were 0.15 eV from measured ones on average, but the seven deeper than 0.1 eV were 0.4 off and the worst 1.4; formation energies were 0.5 eV off for Schottky and Frenkel pairs, nearly all in halides, and a like calculation of neutral oxygen vacancies was 0.8 eV off. All those tests but the oxygen vacancies' had VASP's energies for the supercells, and not our DFT code's. The cells weren't relaxed again in our DFT code, which would usually change the energies only slightly."}, "notes": ["Charges from +1 to −1 were calculated, in a supercell of 56 atoms whose images lie 11.6 Å apart. There, at one mean-value k-point, away from Γ, VASP relaxed ten defect structures with PBEsol, and then, with r²SCAN, the best at each charge that the defect held. A relaxation stops, often at its first step in the second functional, once it is predicted to gain under 4 meV more in the first or 8 meV in the second, and that gain is counted. One that runs out of steps may have up to 50 meV left. The size correction (after Kumagai and Oba) uses a static permittivity of 53 to 56 by axis.", "Only the nearest neighbours are listed, so longer bonds may be left out."], "caution": "Some of these results are doubtful; see the notes after them.", "structure": {"cell": {"a": 4.107, "c": 9.167}, "sites": [["Ba", "1a", 0, 0, 0], ["Ba", "2h", 0.5, 0.5, 0.2818], ["Zn", "1b", 0, 0, 0.5], ["O", "1c", 0.5, 0.5, 0], ["N", "2g", 0, 0, 0.3011]], "relaxed_in": "r²SCAN", "starting_structure": "a calculated one from the Materials Project"}, "values": {"host_band_gap_eV": 1.29, "stable_charges": [1, 0], "further_charges_may_be_stable": true, "transition_levels": [{"charges": "+1/0", "above_valence_band_eV": 1.29, "below_conduction_band_eV": 0.0, "kind": "shallow donor"}], "formation_energy_with_fermi_level_at_valence_band_top_eV": {"+1": -0.9, "0": 0.39}, "formation_energy_with_fermi_level_in_mid_gap_eV": -0.25, "growth_for_these_energies": {"favours_the_defect": "most", "chemical_potentials_from_elements_at_0_K_eV": {"F": -6.08, "O": -5.13}, "in_equilibrium_with": ["the phases into which the crystal would decompose, in its place", "solid BaO from the Materials Project", "solid Ba₂ZnN₂ from the Materials Project", "solid BaF₂ from the Materials Project", "solid Ba₁₂N₇ from our own calculations", "solid BaZn₅ from the Materials Project"]}}, "ground_state": {"method": "r²SCAN", "program": "our DFT code", "energy_above_hull_meV_per_atom": 9, "magnetic_order": "none"}, "notes_on_the_results": {"notes": ["Aligned by the mean electrostatic potential, HSE06's valence-band top lies 0.48 eV below r²SCAN's, and its conduction-band bottom 0.21 eV above r²SCAN's, whose gap is 0.60 eV with the supercell's settings. Unless it is said below, a deep level stays put while those edges move, so its depth changes by that edge's shift.", "The formation energies and levels are from single points in our DFT code with r²SCAN, at the same k-point, on the structures that VASP relaxed: the perfect cell's and the defect's at a charge of +1. The elements' energies are our DFT code's too, as the chemical potentials are. The structures, the spins, the orbitals that decide which states count and the band masses are VASP's. So are r²SCAN's own gap and band edges above.", "The level (+1/0) is shallow: no deeper state of its electron was found by a search that began in PBEsol, and a hydrogen-like model with a calculated band mass of 0.57 free-electron masses binds it by under 0.01 eV.", "At a charge of +1, it has 6 Ba at 2.66 to 3.02 Å, where O had 6 Ba at 2.58 to 2.90 Å.", "These energies put the crystal 9 meV per atom above its competing phases of other formulas, which is within the functional's error, so it is taken as level with them, which narrows the chemical potentials' range or fixes them.", "At a charge of −1 the extra electrons spread widely from each of the search's usual starting structures that settled in PBEsol, whose conduction band lies too low. So four distorted starting structures were relaxed again at a k-point where that band lies 0.27 eV higher. None gave a settled structure with those electrons localised in the gap. A DX centre isn't ruled out.", "F₂, N₂ and O₂ are taken as no richer than at 1000 K and 1 bar, and all else is at 0 K. With the Fermi level less than 0.90 eV above the valence-band top its energy is below zero, so it would form until it had pushed the Fermi level back.", "The remaining notes are on the crystal's structure and ground state.", "At its size, the gap in r²SCAN is typically 20 to 40% too narrow, by our tests, and can be under half the real one."]}, "run_times": {"this_property": ["Our DFT code, r²SCAN single point (7 atoms, 64 k-points): 7 s on 4 vCPUs (Intel Xeon).", "Our DFT code, HSE06 single point with band energies (7 atoms, 147 k-points, bands at 2 k-points): 57 s on 16 vCPUs (Intel Xeon).", "Our DFT code, r²SCAN single point with band energies (7 atoms, 128 k-points, bands at 4 k-points): 9 s on 4 vCPUs (Intel Xeon).", "Our DFT code, r²SCAN DFPT Γ-point phonons, permittivity and Born charges with their ground state (7 atoms, 256 k-points, further k-points of its own for the field's response): 50 s on 16 vCPUs (AMD EPYC).", "Our DFT code, r²SCAN DFPT Γ-point phonons with their ground state (7 atoms, 968 k-points): 51 s on 16 vCPUs (AMD EPYC).", "pydefect, finite-size charge corrections, 9 runs: 2 to 3 s each on 4 vCPUs (AMD EPYC), summing to 19 s.", "Our DFT code, r²SCAN single point, 2 runs (56 atoms, 1 k-point): 47 s (charged cell) and 75 s on 4 vCPUs (Intel Xeon).", "Its runs, timed or not, include those on the perfect crystal, and any on an element, but not those behind its hull of competing phases."]}}